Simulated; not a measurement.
{"formula": "Pd3Bi4", "space_group": "C2/m", "property": "electric field gradients and quadrupole couplings", "method": {"name": "r²SCAN", "program": "our DFT code", "known_error": "In our tests on 74 crystals, 83 quadrupole couplings of various elements lay typically 10% from the measured ones, and within 25% four times in five, though small ones can be far off."}, "notes": ["The gradients are for atoms at rest. Vzz is the tensor's principal value of largest size. A coupling is the size of eQVzz/h, for the isotope's tabulated quadrupole moment Q (Stone, IAEA, INDC(NDS)-0833, 2021, and for Bi arXiv:2503.19488). A site's number counts its element's sites in the structure's order. The gradients are calculated with harder PAW data than usual, which can change the gradients at elements other than Bi by about a tenth.", "Spin–orbit coupling is left out, which can move the gradients at and beside Bi. In our tests it moved some heavy elements' by next to nothing, and Bi's in Bi₂Se₃ by over half."], "caution": "Some of these results are doubtful; see the notes after them.", "structure": {"cell": {"a": 13.344, "b": 4.399, "c": 5.897, "beta": 106.67}, "sites": [["Pd", "2a", 0, 0, 0], ["Pd", "4i", 0.2239, 0, 0.3249], ["Bi", "4i", 0.1721, 0, 0.8148], ["Bi", "4i", 0.4266, 0, 0.6876]], "relaxed_in": "r²SCAN", "starting_structure": "a calculated one from the Alexandria database"}, "values": {"sites": {"Pd1": {"Vzz_1e21_V_per_m2": -3.41, "asymmetry": 0.36, "isotope": "105Pd", "quadrupole_coupling_size_MHz": 54.4, "highest_NQR_line_MHz": 15.9}, "Pd2": {"Vzz_1e21_V_per_m2": 1.86, "asymmetry": 0.11, "isotope": "105Pd", "quadrupole_coupling_size_MHz": 29.6, "highest_NQR_line_MHz": 8.87}, "Bi1": {"Vzz_1e21_V_per_m2": -16.5, "asymmetry": 0.6, "Vzz_axis": "towards a neighbouring Pd", "isotope": "209Bi", "quadrupole_coupling_size_MHz": 168, "highest_NQR_line_MHz": 27.2}, "Bi2": {"Vzz_1e21_V_per_m2": -19.7, "asymmetry": 0.34, "Vzz_axis": "along b", "isotope": "209Bi", "quadrupole_coupling_size_MHz": 201, "highest_NQR_line_MHz": 33.2}}}, "ground_state": {"method": "r²SCAN", "program": "our DFT code", "energy_above_hull_meV_per_atom": 17, "magnetic_order": "none"}, "notes_on_the_results": {"notes": ["By Löwdin's projections, Bi1's p orbital along the axis of Vzz holds 1.07 electrons, and the two across it 1.00 each on average; Bi2's p orbital along the axis of Vzz holds 1.12 electrons, and the two across it 1.02 each on average. These counts move charge from anions to cations, so they compare only between sites with like neighbours, and to about 0.03 electron. In our tests an imbalance of under 0.2 electron followed the gradient poorly.", "The gradient at Pd1 and Pd2 is what is left of large parts that cancel. In our repeats of gradients over 0.3 × 10²¹ V/m² that passed our other checks, our DFT code's and VASP's sizes differed by over a quarter at 3 of 36 sites of Pd and 12 of 55 of Pt.", "At Pd1 and Pd2, a coarser mesh of k-points may change the gradient by up to a quarter, or by 0.04 × 10²¹ V/m² where it is small."]}, "run_times": {"this_property": ["Our DFT code, r²SCAN single point with electric field gradients, 2 runs (7 atoms, 800 eV cutoff): 33 s (1,296 k-points) and 72 s (2,520 k-points) on 16 vCPUs (AMD EPYC).", "Our DFT code, r²SCAN single point (7 atoms, 576 k-points): 12 s on 16 vCPUs (AMD EPYC).", "Together these used 31 vCPU-minutes."]}}